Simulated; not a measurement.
{"formula": "Ca3IrIn3Sn2", "space_group": "P-62m", "property": "surface energy and work function", "of": {"face": "(1 1 -2 0)", "terminations": ["half a plane of In, with 2 In at 1.15 Å beneath it as cut", "half a plane of In, with 2 Ca at 0.26 Å beneath it as cut"]}, "method": {"name": "r²SCAN on a slab", "program": "dft", "known_error": "In our r²SCAN tests, work functions were 0.2 eV too low on average and up to 0.7 (37 faces of 16 crystals), and five elements' mean surface energies within 21% of measurement; compounds' are untested."}, "notes": ["The surface stress is rough: in our test on one face of a metal, it went from 0.8 to 1.9 N/m with the mesh and the thickness.", "The cut leaves half of one plane on each side, and a face that ends in a whole plane can have very different values.", "The cut breaks 18.6 Ca–In (3.46 to 3.60 Å), 6.7 Ca–Sn (3.24 Å), 5.1 In–Sn (2.99 Å), 1.7 Ca–Ir (3.03 Å), 1.7 In–In (3.06 Å) and 1.7 Ir–In (2.86 Å) bonds per nm², for the two new faces together.", "The slab's two sides differ, so its energy and stress are their means, and any pair of numbers is in the order of the terminations.", "The slab is bare and stoichiometric. A learned potential (PET-OMat) chose its cut and starting positions, from which r²SCAN relaxed it, with its middle held. A reconstruction may have been missed, and no other thickness was tried.", "The values leave out spin–orbit coupling."], "values": {"mean_surface_energy_J_per_m2": 0.83, "work_function_eV": [4.28, 2.58], "mean_tensile_surface_stress_averaged_over_directions_N_per_m": 0.6, "outer_atoms_move_out_from_slab_middle_A": [{"In": 0.24}, {"In": -0.2}]}, "structure": {"cell": {"a": 7.605, "c": 4.499}, "sites": [["Ca", "3f", 0.3979, 0, 0], ["Ir", "1a", 0, 0, 0], ["In", "3g", 0.7676, 0, 0.5], ["Sn", "2d", "1/3", "2/3", 0.5]], "relaxed_in": "r²SCAN", "starting_structure": "a calculated one from the Alexandria database", "slab": {"atoms": 54, "thickness_A": 11.4, "surface_cell": {"a": 4.5, "b": 26.34, "gamma": 90.0}}}, "ground_state": {"method": "r²SCAN", "program": "dft", "energy_above_hull_meV_per_atom": 30, "magnetic_order": "none"}, "notes_on_the_results": {"notes": ["Another cut of this face gives 0.75 J/m², as the mean of its two sides."]}, "run_times": {"this_property": ["The learned potential PET-OMat, first guess at the structure, which DFT may not use (9 atoms): 11 s on 4 vCPUs (AMD EPYC).", "The learned potential PET-OMat, screening and relaxations of candidate slabs, 3 runs (at most 112 atoms): from 24 s (1 face) to 3.7 min (11 faces) on 16 vCPUs, summing to 4.9 min.", "r²SCAN relaxation in a fixed cell, 4 runs (cell with vacuum): from 45 s (27 atoms, 25 k-points, 5 steps) to 7.6 min (54 atoms, 18 k-points, 6 steps) on 16 vCPUs (Intel Xeon), summing to 11 min.", "r²SCAN single point, 5 runs: from 34 s (27 atoms, 64 k-points, cell with vacuum) to 2.1 min (54 atoms, 39 k-points, cell with vacuum) on 16 vCPUs, summing to 6.5 min.", "r²SCAN single point, 3 runs (9 atoms): from 53 s (960 k-points) to 3.5 min (1,040 k-points) on 4 vCPUs (Intel Xeon), summing to 7.7 min.", "Together these used 6.5 vCPU-hours.", "These runs were for 4 cuts of its faces together."]}}